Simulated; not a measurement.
{"formula": "C7H7NO4", "space_group": "Pna2_1", "property": "refractive index and optical absorption", "method": {"name": "r²SCAN+rVV10 by independent particles, moved to HSE06's gap, without excitons, local fields, phonons or spin–orbit coupling", "program": "dft", "known_error": "In our tests on three crystals of molecules or rare-gas atoms the refractive index was 6 to 9% too high, partly because their relaxed cells are denser than the measured ones."}, "notes": ["Local fields, which are strong in a molecule or a molecular ion, would lower the index most along its bonds, and can halve the birefringence, though they hardly changed a carbonate's.", "The onsets rest on HSE06's gap, which is too narrow in such crystals, and leave out excitons, which lower a real edge and so take back much of that error, or reverse it. In our two tests, that gap lay 0.3 and 0.4 eV above the measured edge of absorption.", "The remaining notes are on the crystal's structure and ground state.", "In a crystal of molecules, the gap in r²SCAN+rVV10 was typically 35 to 45% narrower than by G₀W₀ in our tests."], "values": {"refractive_index_at_long_wavelengths": 1.79, "electronic_permittivity": 3.22, "refractive_index_at_589_nm": 1.87, "refractive_index_at_589_nm_by_polarisation": {"along a": 1.93, "along b": 2.0, "along c": 1.65}, "birefringence_at_long_wavelengths": 0.307, "birefringence_at_589_nm": 0.346, "abbe_number": 12, "onset_of_direct_absorption_at_1_per_μm_eV": 3.13, "onset_above_band_gap_eV": 0.02, "onset_of_direct_absorption_at_10_per_μm_eV": 3.28, "direct_absorption_at_589_nm_per_μm": 0, "efficiency_of_an_ideal_solar_cell_0.5_μm_thick_by_direct_absorption_percent": 2.7}, "structure": {"cell": {"a": 13.887, "b": 13.022, "c": 3.87}, "sites": [["C", "4a", 0.0119, 0.1326, 0], ["C", "4a", 0.0198, 0.6598, 0.378], ["C", "4a", 0.0687, 0.8194, 0.6346], ["C", "4a", 0.0648, 0.2954, 0.7507], ["C", "4a", 0.0787, 0.1905, 0.8141], ["C", "4a", 0.085, 0.7156, 0.5737], ["C", "4a", 0.1944, 0.4127, 0.7277], ["H", "4a", -0.0053, 0.5343, 0.1274], ["H", "4a", 0.0253, 0.0518, 0.0416], ["H", "4a", 0.1193, 0.8631, 0.7883], ["H", "4a", 0.1485, 0.6776, 0.6744], ["H", "4a", 0.1614, 0.4623, 0.9218], ["H", "4a", 0.2301, 0.4591, 0.532], ["H", "4a", 0.2455, 0.3605, 0.8495], ["O", "4a", 0.039, 0.5598, 0.3062], ["O", "4a", 0.1216, 0.3542, 0.5457], ["O", "4a", 0.1539, 0.0438, 0.6249], ["O", "4a", 0.2332, 0.1866, 0.5949], ["N", "4a", 0.1609, 0.1372, 0.6693]], "relaxed_in": "r²SCAN+rVV10", "starting_structure": "a measured one from the Crystallography Open Database"}, "ground_state": {"method": "r²SCAN+rVV10", "program": "dft", "energy_above_hull_meV_per_atom": 433, "magnetic_order": "none"}, "notes_on_the_results": {"notes": ["Every transition is moved up by 0.83 eV, which makes the least direct gap 3.11 eV, as in HSE06. That is also its band gap.", "The transition across r²SCAN+rVV10's least direct gap, at Γ, is weak: its Kane energy 2|p|²/m is 0.16 eV, as a mean over polarisations (0.00 along a, 0.00 along b and 0.47 along c). That is summed over the 2 transitions within about 0.03 eV of the lowest. The first transition at that point whose mean Kane energy is 1 eV or more lies 2.22 eV higher.", "Some polarisation reaches 1 per μm at 3.11 eV, and at 3.22 eV all of them do, a spread of 0.11 eV. By axis, it is first reached at 3.17 eV along a, 3.22 eV along b and 3.11 eV along c.", "Up to 10 eV, the mean ε₂, smoothed by 0.1 eV, has 6 peaks, of which the lowest in energy and the most prominent are 1.6 at 3.4 eV, 3.2 at 4.2 eV, 5.4 at 5.7 eV and 3.6 at 6.4 eV.", "Sunlight (AM1.5G) offers 1.3 mA/cm² above the band gap of 3.11 eV, of which a film 500 nm thick on a mirror, with no reflection at its front, absorbs 1.1. With only the radiative loss of a perfect absorber with that gap, a film's efficiency would be 2.7%."]}, "run_times": {"this_property": ["HSE06 single point with band energies (76 atoms, 12 k-points, bands at 6 k-points): 59 s on 32 vCPUs (Intel Xeon).", "r²SCAN+rVV10 single point with independent-particle optics (76 atoms, 24 k-points, 303 bands, k·p interpolation between the k-points): 2.0 min on 16 vCPUs (Intel Xeon).", "r²SCAN+rVV10 single point with independent-particle optics (76 atoms, 24 k-points, 1 k-point for the optics, 97 empty bands): 62 s on 16 vCPUs (Intel Xeon).", "Together these used 80 vCPU-minutes."]}}